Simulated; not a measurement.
{"formula": "Mg5SeS4", "space_group": "I4/mmm", "property": "self-trapping of a carrier as a small polaron", "of": {"carrier": "electron"}, "method": {"name": "r²SCAN supercell at one k-point, searched from several distortions in PBEsol, with the carrier's self-interaction avoided by taking its energy from an orbital of the distorted, neutral cell and its forces from a run with a twentieth of it", "program": "VASP 6.6.1, with our DFT code for the permittivities", "known_error": "In 34 cases in oxides and halides, of which only three were free holes, it agreed with measurement on whether a carrier traps itself."}, "notes": ["A starting distortion around a single atom was calculated for Mg, and for no other element.", "Only a few of the crystal's bonds and sites were distorted, so a trap elsewhere isn't ruled out.", "The remaining notes are on the crystal's structure and ground state.", "The gap in r²SCAN is typically 20 to 30% too narrow, by our tests."], "structure": {"cell": {"a": 3.722, "c": 26.274}, "sites": [["Mg", "2a", 0, 0, 0], ["Mg", "4e", 0, 0, 0.2003], ["Mg", "4e", 0, 0, 0.3964], ["Se", "2b", 0, 0, 0.5], ["S", "4e", 0, 0, 0.1018], ["S", "4e", 0, 0, 0.2989]], "relaxed_in": "r²SCAN", "starting_structure": "a calculated one from the Alexandria database"}, "values": {"trapping_energy_eV": 0.0}, "ground_state": {"method": "r²SCAN", "program": "our DFT code", "energy_above_hull_meV_per_atom": 13, "magnetic_order": "none"}, "notes_on_the_results": {"notes": ["The supercell has 90 atoms, and its images lie 11.2 Å apart. In that cell, at one mean-value k-point, away from Γ, VASP relaxed four starting distortions with PBEsol, in which none bound the electron, and then the likeliest of them with r²SCAN. In r²SCAN, at that k-point, the undistorted cell's lowest empty orbital is 79% on Mg, 11% on S and 10% on Se, counting only what lies within spheres about the atoms, which would miss much of it if it is s-like.", "No self-trapped electron was found. From the likeliest starting structure it spread too far to count as localised in both functionals, even when the forces that it exerts on the atoms were artificially increased. So the trapping energy is given as 0. A large polaron, wider than the cell, isn't ruled out."]}, "run_times": {"this_property": ["Our DFT code, r²SCAN single point (10 atoms, 49 k-points): 6 s on 4 vCPUs (AMD EPYC).", "Our DFT code, r²SCAN DFPT Γ-point phonons, permittivity and Born charges with their ground state (10 atoms, 49 k-points, further k-points of its own for the field's response): 23 s on 16 vCPUs (Intel Xeon).", "pydefect, finite-size charge corrections: 4 s on 4 vCPUs (AMD EPYC)."]}}